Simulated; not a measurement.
{"formula": "Cs2BrF", "space_group": "P4/nmm", "property": "relaxed structure and formation energy", "method": {"name": "r²SCAN+rVV10", "program": "dft"}, "notes": ["A learned potential took the relaxation's first steps, and DFT finished it. No distortion of lower symmetry was looked for, except any that an order of spins or orbitals brings, so the crystal may be unstable against one.", "The hull is built from a list of measured and predicted phases of these elements, in the same method. Most of those were relaxed by a learned potential and then loosely by DFT, which in a few left the potential's cell as it was.", "A label such as Cs1 counts that element's sites, in the structure's order.", "The formation energy is relative to bcc Cs, solid Br₂ and F₂ molecules.", "Our list of phases has no other structure of this formula, so none was compared.", "The gap of a halide in r²SCAN+rVV10 is typically 25 to 35% too narrow, by our tests."], "structure": {"origin_choice": 2, "cell": {"a": 5.341, "c": 10.458}, "sites": [["Cs", "2a", 0.75, 0.25, 0], ["Cs", "2c", 0.25, 0.25, 0.3538], ["Br", "2c", 0.25, 0.25, 0.7052], ["F", "2c", 0.25, 0.25, 0.0967]], "relaxed_in": "r²SCAN+rVV10", "before_relaxation": {"source": "a calculated one from the Alexandria database", "space_group": "P4/nmm", "origin_choice": 2, "cell": {"a": 5.5, "c": 10.832}, "sites": [["Cs", "2a", 0.75, 0.25, 0], ["Cs", "2c", 0.25, 0.25, 0.3482], ["Br", "2c", 0.25, 0.25, 0.6913], ["F", "2c", 0.25, 0.25, 0.0912]]}}, "values": {"formation_energy_eV_per_atom": -2.444, "energy_above_hull_meV_per_atom": 46, "cohesive_energy_eV_per_atom": 3.42, "band_gap_eV": 4.75, "gap_is_direct": true, "least_direct_gap_eV": 4.75, "density_g_per_cm3": 4.06, "volume_Å3_per_atom": 37.28, "magnetic_order": "none", "dimensions_of_bonding": 3, "is_polar": false, "nearest_neighbours_Å": {"Cs–F": 2.69, "Cs–Br": 3.68}, "neighbours": {"Cs1": "4 F at 2.86 Å, 4 Cs at 3.78 Å and 4 Br at 4.08 Å [CsF₄Br₄ triangular dodecahedron]", "Cs2": "1 F at 2.69 Å and 5 Br (1 at 3.68 and 4 at 3.83 Å) [CsFBr₅ octahedron, angles 81 to 99°]", "Br": "9 Cs (1 at 3.68, 4 at 3.83 and 4 at 4.08 Å)", "F": "5 Cs (1 at 2.69 and 4 at 2.86 Å)"}, "lowest_mixture_of_other_formulas": [{"formula": "CsBr", "space_group": "Pm-3m", "share_of_atoms": 0.5, "formation_energy_eV_per_atom": -2.06, "structure_is_from": "the Materials Project"}, {"formula": "CsF", "space_group": "Fm-3m", "share_of_atoms": 0.5, "formation_energy_eV_per_atom": -2.919, "structure_is_from": "the Materials Project"}], "energy_above_that_mixture_meV_per_atom": 46}, "notes_on_the_results": {"notes": ["The relaxed crystal is itself among the listed phases, one from Alexandria.", "No moments survive from a start with parallel spins.", "The band gap is direct, at Γ. The valence bands are as high at Z, to within 0.01 eV."], "on_the_method": {"known_error": "On compounds with a large volume per atom in our tests, it missed measured formation enthalpies by 0.06 eV per atom and volumes by 1.7% on average. Its competing phases and elements may have used any of our builds. Put on one zero, their energies agreed within 0.13 meV per atom in nine of ten, but about one magnetic run in fifty ended in another state."}}, "run_times": {"relaxation_and_ground_state": ["The learned potential PET-MAD, first guess at the structure, which DFT may not use (8 atoms): 8 s on 4 vCPUs (AMD EPYC).", "r²SCAN+rVV10 single point (8 atoms, 36 k-points, spin-polarised): 16 s on 4 vCPUs (Intel Xeon).", "r²SCAN+rVV10 relaxation (8 atoms, 36 k-points, 7 steps): 15 s on 4 vCPUs (Intel Xeon).", "r²SCAN+rVV10 relaxation (8 atoms, 128 k-points, 2 steps): 10 s on 16 vCPUs (Intel Xeon).", "r²SCAN+rVV10 single point with band energies, 2 runs (8 atoms, 36 k-points): 8 s (bands at 12 k-points) and 11 s (bands at 43 k-points) on 4 vCPUs (Intel Xeon).", "Together these used 6.5 vCPU-minutes."]}}